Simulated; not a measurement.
{"property": "capture of carriers at a defect's level", "host": "wurtzite GaN", "formula": "GaN", "space_group": "P6_3mc", "defect": "Hg on a site of Ga", "symbol": "Hg_Ga", "level": "(0/-1)", "series": ["Capture at the levels of Hg_Ga in wurtzite GaN", "Capture at the (0/-1) level of Hg_Ga in wurtzite GaN, alone and with a neighbouring defect", "Capture at the (0/-1) level of defects on a site of Ga in wurtzite GaN", "Capture at the (0/-1) level of Hg on a cation's site, in several hosts"], "method": "Every value is calculated by DFT, and not measured, in our plane-wave PAW DFT code. Each is under its method's name: the screened hybrid HSE06; DD-r²SCAN, which is r²SCAN with a share of 1/ε∞ = 0.184 of unscreened exact exchange; the middle-range hybrid HISS; or plain r²SCAN, whose gap is too narrow. The cell has 156 sites, on r²SCAN's lattice, with one mean-value k-point and smooth cutoffs centred on 480 eV (HSE06 and HISS) and 510 eV (DD-r²SCAN and r²SCAN). Each charge's start came from a search of many sites, shapes and spins in r²SCAN and HSE06. HSE06 relaxed those starts. To find two states that a downhill path joins, one charge's structure is then given the other charge and relaxed. Each method relaxed both states at those spins, and followed each along the line through the minima, with closed shells kept unpolarised. Lower electronic states were searched for at both minima's structures, and not at the other points. The points take a looser SCF tolerance than the default, which moved a test's energy by under 0.2 meV. Where the carrier leaves its orbital on the defect, the difference of the two curves is extended as a straight line. Levels have Kumagai and Oba's correction (Phys. Rev. B 89, 195205), and count from that method's own band edges. The ions beyond the cell are added, as a second vibration that a point charge displaces, to the relaxation energies, Huang–Rhys factors, light, barriers and cross-sections. Cross-sections follow Alkauskas, Yan and Van de Walle (Phys. Rev. B 90, 075202), on each method's anharmonic curves. All take HSE06's electron–phonon coupling with the bands within 26 meV of the edge, uncorrected for the cell's charge, and a point charge's Sommerfeld factor at HSE06's harmonic mean mass. That analysis is by our own code. There is no spin–orbit coupling, dispersion term, vibrational entropy or narrowing of the gap by vibrations.", "lab_check": {"result": "This kind missed most of the marks that were set before it was compared with measurements. Only its levels passed. The figures are HSE06's, mostly for Si, Ge and GaN, and no gate oxide or silicon nitride was checked.", "levels": "Passed in HSE06 and DD-r²SCAN, and missed in the other two. 55 of 57 were found, and missed by 0.13 eV on average (10% of the gap), and by up to 0.67. DD-r²SCAN's missed by 0.13, HISS's by 0.18 and r²SCAN's by 0.28. Differences within a host missed by 0.14 eV, which is 90% of their mean size, though those over 0.2 eV had the right sign in 93% of pairs. The only three in oxides (Ga₂O₃ and ZnO) were all about 0.4 eV too shallow (34 to 71% of their depth). HSE06's gaps of GaN and AlN are 8% too narrow, and the other hybrids' 5 to 16% too wide. Oxides' gaps may be further off.", "relaxation_energies": "Missed. 20 were too large by 0.17 eV on average (53% of the measured mean), as an offset and not a factor, and the other hybrids' were larger still. In GaN about 0.07 eV of that comes from how the measured ones are defined. Changes within a host were good to 28%, and those over 0.1 eV had the right sign in 96% of pairs. Ten phonon energies were 37% too low, largely as they leave out the ions beyond the cell.", "light": "Missed. All 16 energies were too low, by 0.45 eV on average (17%; DD-r²SCAN's missed by 12% and HISS's by 11%) and by up to 1.3 in ZnO, though changes over 0.2 eV within a host all had the right sign. Ten widths in GaN were within 11% on average, but their order was unreliable.", "cross_sections": "Missed badly. 30 of 44 got a value. The 16 that release under three times their relaxation energy were off by a median factor of 10, and by up to 10⁵. The other 14 were off by a median factor of about 6,000, and by up to 10¹⁰ or more, nearly all too low, as were all 7 at attractive centres.", "barriers": "Missed. The cross-sections' own had a value for only 11, which missed by 0.02 eV on average, or as much as their size. Of the 16 classical barriers on the curves, 8 were under 0.1 eV, and the rest were 0.12 to 2.3 eV. So a high barrier or a small cross-section here doesn't show that the real capture is slow."}, "known_error": "A random sample, of 69 levels of 25 defects, was repeated in HSE06 in a cell about twice as large, at one k-point. In gaps over 2 eV the levels moved by 0.3% of the gap on average, the relaxation energies by 1.5% of their mean and the barriers by 5% of theirs. In narrower gaps those were 1.3%, 7% and 27%, the last mostly in a few cases. Cross-sections typically moved under twofold, but at worst by over 10⁵ (in Ge). By the later, fuller set of those repeats, about one in nine distances between the minima, and one in seven Huang–Rhys factors, moved by 10% or more. Searching 26 crossings in all coordinates changed their barriers by about 20% of their mean, and lowered 5 by over 0.1 eV. In a small cell, VASP's HSE06 repeated 172 sums of the two relaxation energies to 0.3% of their mean in the wider gaps, and to 0.5% in the narrower. In one more it ended in another electronic state, and was 55% higher. A barrier that rests on an extended curve is rough. Searching 47 defects again, with three times the random moves, found a state that was over 0.1 eV lower at 5 of their 154 stable charges (3%), all in oxides.", "definitions": "Q is the mass-weighted distance along the straight line from the higher charge's minimum (x = 0) to the lower's (x = 1). A charge's relaxation energy is its energy at the other's structure above its own minimum. Its phonon energy is from the cell's curvature along Q about that minimum, and its Huang–Rhys factor counts the phonons in its relaxation. A barrier on the curves is the least classical energy at which the two states meet, with the carrier at its band's edge. Tunnelling or a crossing off the line can make a real activation energy far lower, and a repulsive centre's field adds to it. Marcus's is (released − λ)²/4λ, for the mean relaxation energy λ, where the two are within twofold. A capture is inverted if it releases more than the final charge's relaxation energy. Light's energies are vertical ones, between the level and that band's edge. They're given where they lie in the gap and both charges keep the carrier on the defect, and don't show that it glows. A width is at half height, for a Gaussian. It takes one vibration along the line for all those in the cell, and so is narrower than they would give wherever soft and stiff ones both take part. A cross-section is for direct capture by many phonons alone, into one final structure, and is the coefficient over √(3kT/m), with the density-of-states mass. It leaves out capture through excited or hydrogen-like states, other vibrations, Auger capture and light, so a real one can be far larger. The carrier is taken to be in its band, though many oxides trap holes by themselves. A host's atom between the sites, with an empty site beside it, has sometimes just swung aside by about 1 Å, with its bonds whole. A small v is a vacancy.", "band_gap_eV": {"HSE06": 3.21, "DD-r²SCAN": 3.69, "HISS": 4.06, "r²SCAN": 2.36}, "level_above_valence_band_eV": {"HSE06": 0.7, "DD-r²SCAN": 0.96, "HISS": 1.0, "r²SCAN": 0.38}, "distance_between_the_minima_u½Å": {"HSE06": 1.76, "DD-r²SCAN": 2.07, "HISS": 2.51, "r²SCAN": 1.13}, "longest_move_of_an_atom_Å": {"HSE06": 0.1, "DD-r²SCAN": 0.12, "HISS": 0.15, "r²SCAN": 0.06}, "part_of_each_relaxation_energy_from_ions_beyond_the_cell_eV": 0.14, "states": [{"charge": 0, "net_spin_μB": 1, "structure_in_HSE06": "One Hg lies on a 4-fold site of Ga, with 4 N at 2.17 to 2.31 Å.", "relaxation_is_a_rough_one_from_an_extended_curve_in": "r²SCAN", "relaxation_energy_eV": {"HSE06": 0.36, "DD-r²SCAN": 0.4, "HISS": 0.51, "r²SCAN": 0.24}, "phonon_energy_meV": {"HSE06": 25, "DD-r²SCAN": 23, "HISS": 22, "r²SCAN": 26}, "Huang_Rhys_factor": {"HSE06": 11.0, "DD-r²SCAN": 13.0, "HISS": 18.0, "r²SCAN": 5.4}}, {"charge": -1, "net_spin_μB": 0, "structure_in_HSE06": "One Hg lies on a 4-fold site of Ga, with 4 N at 2.21 to 2.22 Å.", "relaxation_energy_eV": {"HSE06": 0.44, "DD-r²SCAN": 0.49, "HISS": 0.62, "r²SCAN": 0.29}, "phonon_energy_meV": {"HSE06": 29, "DD-r²SCAN": 27, "HISS": 26, "r²SCAN": 31}, "Huang_Rhys_factor": {"HSE06": 12.0, "DD-r²SCAN": 15.0, "HISS": 20.0, "r²SCAN": 6.3}}], "electron_capture": {"reaction": "Hg_Ga(0) + e⁻ → Hg_Ga(-1)", "centre": "neutral", "energy_released_eV": {"HSE06": 2.51, "DD-r²SCAN": 2.73, "HISS": 3.05, "r²SCAN": 1.99}, "Marcus's_barrier_eV": {"HSE06": "over 2.5", "DD-r²SCAN": "over 2.5", "HISS": "over 2.5", "r²SCAN": "over 2.5"}, "emitted_light_eV": {"HSE06": 2.08, "DD-r²SCAN": 2.23, "HISS": 2.43, "r²SCAN": 1.7}, "its_width_at_0_K_eV": {"HSE06": 0.35, "DD-r²SCAN": 0.36, "HISS": 0.38, "r²SCAN": 0.32}, "absorbed_light_that_frees_the_carrier_eV": {"HSE06": 2.88, "DD-r²SCAN": 3.13, "HISS": 3.56}, "doubts_on_the_cross_section": "In HSE06 the capture releases over three times its relaxation energy, where one vibration gives far too little, and other routes usually take over.", "direct_multiphonon_cross_section_at_300_K_cm²": {"HSE06": "under 1e-24", "DD-r²SCAN": "under 1e-24", "HISS": "under 1e-24", "r²SCAN": "under 1e-24"}, "in_HSE06": {"coupling_eV_per_u½Å": 0.014, "coupling_taken_at": "Hg_Ga(-1)", "Sommerfeld_factor_at_300_K": 1.0}}, "hole_capture": {"reaction": "Hg_Ga(-1) + h⁺ → Hg_Ga(0)", "centre": "attractive", "energy_released_eV": {"HSE06": 0.7, "DD-r²SCAN": 0.96, "HISS": 1.0, "r²SCAN": 0.38}, "barrier_rests_on_an_extended_curve_in": "HSE06, DD-r²SCAN, HISS and r²SCAN", "barrier_on_the_curves_eV": {"r²SCAN": 0.02}, "Marcus's_barrier_eV": {"HSE06": 0.06, "DD-r²SCAN": 0.15, "HISS": 0.09, "r²SCAN": 0.01}, "emitted_light_eV": {"HSE06": 0.34, "DD-r²SCAN": 0.56, "HISS": 0.5}, "its_width_at_0_K_eV": {"DD-r²SCAN": 0.31, "HISS": 0.33}, "absorbed_light_that_frees_the_carrier_eV": {"HSE06": 1.13, "DD-r²SCAN": 1.46, "HISS": 1.63, "r²SCAN": 0.67}, "doubts_on_the_cross_section": "A value over 3.2e-14 cm² passes what s-wave scattering allows at 300 K, so it only shows that the capture is very fast.", "direct_multiphonon_cross_section_at_300_K_cm²": {"HSE06": 8.9e-14, "DD-r²SCAN": 7.9e-15, "HISS": 3.5e-14, "r²SCAN": 1.9e-13}, "its_range_among_the_hybrids_in_decades": 1.1, "in_HSE06": {"coupling_eV_per_u½Å": 0.059, "coupling_taken_at": "Hg_Ga(0)", "Sommerfeld_factor_at_300_K": 12.0, "coefficient_at_300_K_cm³_per_s": 8.9e-07, "cross_section_cm²": {"150 K": 1.3e-13, "450 K": 8.3e-14}, "its_activation_energy_near_300_K_eV": -0.01}}, "agreement_between_methods": {"the_level_lies": {"in the gap's lower half": "HSE06, DD-r²SCAN, HISS and r²SCAN"}, "the_lower_barrier_on_the_curves_is": {"the hole's": "HSE06, DD-r²SCAN, HISS and r²SCAN"}, "the_electron's_capture_is": {"inverted": "HSE06, DD-r²SCAN, HISS and r²SCAN"}, "the_hole's_capture_is": {"inverted": "HSE06, DD-r²SCAN, HISS and r²SCAN"}, "range_of_λ_among_the_hybrids_as_percent_of_its_mean": 35}, "atoms_in_HSE06": {"orbital_that_takes_the_carrier": "By Löwdin's projections at x = 0.5 and one k-point, which can make like atoms differ, it has 45% on N4 (mostly p), 9% on Hg1 (mostly d), 6% on N2 (mostly p) and 6% on N3 (mostly p), and 6% on the half of the atoms that is furthest from the defect.", "bonds_and_near_distances_that_change_most_Å_from_0_to_-1": ["N4–Hg1 2.313 → 2.219", "Ga3–N4 1.953 → 1.898", "N4–Ga2 1.941 → 1.889", "N4–Ga1 1.940 → 1.889", "N2–Hg1 2.173 → 2.221", "N3–Hg1 2.173 → 2.220"], "columns": "atom | place at x = 0, in Å from the defect's middle | move to x = 1, in Å | moments at x = 0 and 1, in μB | Bader charges likewise", "nearest_atoms": ["Hg1 | 0.00 0.00 0.00 | -0.08 -0.05 -0.02 | 0.10 0.00 | 0.74 0.70", "N1 | -0.10 -0.06 2.16 | 0.02 0.01 0.02 | 0.04 0.00 | -1.56 -1.60", "N2 | 1.70 -1.10 -0.79 | 0.03 0.01 0.01 | 0.05 0.00 | -1.56 -1.60", "N3 | -0.11 2.02 -0.79 | 0.03 0.02 0.01 | 0.05 0.00 | -1.56 -1.60", "N4 | -1.89 -1.08 -0.78 | 0.00 0.00 0.00 | 0.51 0.00 | -1.32 -1.60", "Ga1 | -1.68 -2.86 -0.03 | -0.02 0.04 -0.03 | 0.01 0.00 | 1.69 1.69", "Ga2 | -3.32 -0.02 -0.03 | 0.02 -0.04 -0.03 | 0.01 0.00 | 1.69 1.69", "Ga3 | -1.68 -0.97 -2.72 | -0.02 -0.01 0.05 | 0.01 0.00 | 1.69 1.69"]}, "curves_in_HSE06": {"columns": "x | Q in u½Å | the cell's energy in eV above its own minimum, of Hg_Ga(0) | of Hg_Ga(-1). Brackets mark a point that the curve leaves out, as one charge's electrons are changing their state there or before it, and a dash one that wasn't obtained.", "points": ["-3.46 | -6.10 | 2.590 | 5.045", "-2.52 | -4.44 | 1.393 | 3.254", "-1.64 | -2.89 | 0.596 | 1.894", "-0.79 | -1.39 | 0.140 | 0.906", "0.00 | 0.00 | 0.000 | 0.292", "0.25 | 0.44 | 0.014 | 0.166", "0.50 | 0.88 | 0.056 | 0.075", "0.75 | 1.32 | 0.125 | 0.019", "1.00 | 1.76 | 0.219 | 0.000", "1.68 | 2.97 | (0.487) | 0.147", "2.37 | 4.18 | – | 0.613", "3.04 | 5.37 | – | 1.415", "3.73 | 6.57 | – | 2.618"]}, "host_crystal": {"primitive_cell_Å": ["3.1839 0.0000 0.0000", "-1.5920 2.7574 0.0000", "0.0000 0.0000 5.1846"], "supercell_matrix": [[3, -1, 1], [-2, -3, 2], [1, -2, -2]], "nearest_image_Å": 12.6, "means_over_directions_in_r²SCAN": {"optical_permittivity": 5.43, "static_permittivity": 9.95, "mean_longitudinal_optical_phonon_meV": 91}, "masses_of_one_band_and_valley_in_HSE06": {"electron": {"density_of_states": 0.2, "harmonic_mean": 0.2}, "hole": {"density_of_states": 1.4, "harmonic_mean": 0.51}}}, "run_times": ["HSE06 relaxation and search for lower electronic states in our DFT code, 2 runs (156 atoms): 21 to 25 s each on one H200.", "HSE06 relaxation and search for lower electronic states in our DFT code (156 atoms): 21 s on one H100.", "HSE06 in our DFT code: both charges' relaxations, the points of both curves, and the searches for lower electronic states (156 atoms): 164 s on one H200.", "HSE06 relaxation of the perfect supercell, and band edges in the primitive cell, in our DFT code (156 atoms): 19 s on one H200.", "HSE06 electron–phonon couplings with the band edges in our DFT code (156 atoms): 115 s on one H200.", "DD-r²SCAN in our DFT code: both charges' relaxations, the points of both curves, and the searches for lower electronic states (156 atoms): 204 s on one H100.", "DD-r²SCAN relaxation of the perfect supercell, and band edges in the primitive cell, in our DFT code (156 atoms): 17 s on one H200.", "HISS in our DFT code: both charges' relaxations, the points of both curves, and the searches for lower electronic states (156 atoms): 216 s on one H200.", "HISS relaxation of the perfect supercell, and band edges in the primitive cell, in our DFT code (156 atoms): 28 s on one H200.", "r²SCAN in our DFT code: both charges' relaxations, the points of both curves, and the searches for lower electronic states (156 atoms): 397 s on 32 vCPUs (AMD EPYC).", "r²SCAN relaxation of the perfect supercell, and band edges in the primitive cell, in our DFT code (156 atoms): 12 s on one H200."]}